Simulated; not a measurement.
{"formula": "Fe2Pt4Cu3", "space_group": "C2/m", "property": "magnetic ground state among collinear orders", "method": {"name": "r²SCAN", "program": "dft", "known_error": "On metals of V to Ni other than oxides and halides in our tests, it told rightly whether a magnet has a net moment or is an antiferromagnet in 82 of 96, made strong magnets' net moments 14% too large on average, and gave moments to 13 of 22 that have no magnetic order. Its competing phases and elements may have used any of our builds. Put on one zero, their energies agreed within 0.13 meV per atom in nine of ten, but about one magnetic run in fifty ended in another state."}, "notes": ["The moments are spins alone, and a site's is that within a sphere whose radius is about 0.4 of its atom's shortest bond.", "A label such as Pt1 counts that element's sites, in the structure's order.", "The values with spin–orbit coupling rest on a further run, with no atom moved and the spins started along c. All the others leave it out.", "Moments that are too large can reverse the polarisation's sign, as they do in iron.", "r²SCAN puts the magnetic metals Cr, Fe and Co too low in energy beside many of their compounds, so one that has been made can seem unstable, most of all where that element is among its competing phases.", "In our tests r²SCAN made most magnetic metals' net moments too large, a few by over half. A weak moment can be several times too large, and even a large one may not be real."], "caution": "Some of these results are doubtful; see the notes after them.", "structure": {"cell": {"a": 8.174, "b": 3.862, "c": 7.95, "beta": 104.66}, "sites": [["Fe", "4i", 0.3298, 0, 0.7758], ["Pt", "4i", 0.0091, 0, 0.3328], ["Pt", "4i", 0.3344, 0, 0.1127], ["Cu", "2a", 0, 0, 0], ["Cu", "4i", 0.3368, 0, 0.4513]], "relaxed_in": "r²SCAN", "starting_structure": "a calculated one from the Alexandria database"}, "values": {"magnetic_order": "ferromagnetic", "kind_of_order_is_decided_in_this_method": true, "net_moment_μB_per_formula_unit": 7.72, "magnetisation_T": 0.74, "site_moments_μB": {"Fe": 3.38, "Pt1": 0.26, "Pt2": 0.31, "Cu1": 0.04}, "spin_polarisation_at_fermi_level_percent": -36, "with_spin_orbit": {"sizes_of_spin_moments_μB": {"Fe": 3.37, "Pt": 0.28}, "net_spin_moment_μB_per_formula_unit": 7.65}, "without_it_on_the_same_k_points": {"sizes_of_spin_moments_μB": {"Fe": 3.38, "Pt": 0.29}, "net_spin_moment_μB_per_formula_unit": 7.71}, "list_of_orders": [{"order": "parallel spins", "energy_meV_per_magnetic_atom": 0}, {"order": "spins opposed in none of the Fe–Fe pairs at 3.86 Å, none at 3.93 Å, none at 4.53 Å and all at 4.66 Å", "energy_meV_per_magnetic_atom": 78}, {"order": "spins opposed in none of the Fe–Fe pairs at 3.86 Å, all at 3.93 Å, 1/3 at 4.53 Å and none at 4.66 Å", "energy_meV_per_magnetic_atom": 81}, {"order": "spins opposed in half of the Fe–Fe pairs at 3.86 Å, none at 3.93 Å, 1/4 at 4.53 Å and 1/4 at 4.66 Å", "energy_meV_per_magnetic_atom": 103}, {"order": "spins opposed in all of the Fe–Fe pairs at 3.86 Å, none at 3.93 Å, half at 4.53 Å and half at 4.66 Å", "energy_meV_per_magnetic_atom": 141}]}, "ground_state": {"method": "r²SCAN", "program": "dft", "energy_above_hull_meV_per_atom": 43}, "notes_on_the_results": {"notes": ["By their coarse meshes of k-points, the list's energies can be several meV off.", "The polarisation is averaged over about 0.1 eV, and is negative since it favours the minority spin.", "This is the lowest state found from 15 collinear starts. The list's distances and energies, per Fe, are from rougher runs with fewer k-points, on the structure relaxed from parallel spins. With the two compared states relaxed and with the full k-points, the best other state lies 81 meV per Fe higher. The list leaves out further states, from +122 up."]}}